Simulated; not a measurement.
{"formula": "LiCmTiO4", "space_group": "P4/nmm", "property": "relaxed structure and formation energy", "method": {"name": "r²SCAN", "program": "dft", "known_error": "On compounds of Pa to Cm in our tests, with or without rVV10, it missed over 50 measured formation enthalpies by 0.07 to 0.08 eV per atom and 147 volumes by 2.2% on average."}, "notes": ["DFT took every step of the relaxation. No distortion of lower symmetry was looked for, except any that an order of spins or orbitals brings, so the crystal may be unstable against one.", "The values with spin–orbit coupling rest on a further run, with no atom moved and the spins started along c. All the others leave it out. With Pa to Cm we haven't tested the coupling's effect on the formation energy against measurement, and it can differ much between functionals and between programs.", "The hull is built from a list of measured and predicted phases of these elements, in the same method. Most of those were relaxed by a learned potential and then loosely by DFT, which in a few left the potential's cell as it was.", "In our tests the cohesive energies of 22 transition metals missed by 0.4 eV per atom on average, and a compound carries its elements' errors in proportion.", "In our tests the cohesive energies of Th to Cm missed by up to 1 eV per atom.", "The density takes Cm's mass number as 247.", "A label such as O1 counts that element's sites, in the structure's order.", "Our list of phases has no other structure of this formula, so none was compared.", "Nearly all the compounds of Cm from which the hull is built are copies of like elements' compounds, so a missing competing phase is likelier than usual.", "Curium has no stable isotope, so this crystal is radioactive.", "Its gap is called direct or indirect in the zone of the magnetic cell, which is twice as large as the crystal's primitive cell and folds its bands.", "The gap in r²SCAN is typically 20 to 30% too narrow, by our tests.", "With spin–orbit coupling a gap in r²SCAN is usually too narrow, so it needn't be nearer the real one than the gap without.", "r²SCAN can choose the wrong magnetic order, or give one to a crystal that really has none."], "values": {"formation_energy_eV_per_atom": -3.226, "energy_above_hull_meV_per_atom": 21, "cohesive_energy_eV_per_atom": 6.28, "band_gap_eV": 1.89, "gap_is_direct": true, "least_direct_gap_eV": 1.89, "density_g_per_cm3": 7.32, "volume_Å3_per_atom": 11.86, "magnetic_order": "antiferromagnetic", "kind_of_order_is_decided_in_this_method": true, "net_moment_μB_per_formula_unit": 0.0, "formation_energy_with_spin_orbit_eV_per_atom": -3.215, "band_gap_with_spin_orbit_eV": 1.57, "dimensions_of_bonding": 3, "is_polar": false, "nearest_neighbours_Å": {"Ti–O": 1.78, "Li–O": 2.0, "Cm–O": 2.3}, "neighbours": {"Li": "4 O at 2.00 Å [LiO₄, with angles of 98 and 136°]", "Cm": "9 O (1 at 2.30, 4 at 2.46 and 4 at 2.67 Å)", "Ti": "6 O (1 at 1.78, 4 at 1.92 and 1 at 2.60 Å) [TiO₅ square pyramid]", "O1": "5 Cm (1 at 2.30 and 4 at 2.67 Å) and 1 Ti at 2.60 Å", "O2": "1 Ti at 1.78 Å and 4 Li at 2.00 Å", "O3": "2 Ti at 1.92 Å (150° apart) and 2 Cm at 2.46 Å"}, "shortest_distances_of_other_pairs_Å": {"Li–Li": 2.62, "Li–Ti": 3.13, "Cm–Ti": 3.37, "Cm–Cm": 3.71, "Ti–Ti": 3.71}, "lowest_mixture_of_other_formulas": [{"formula": "Cm2TiO5", "space_group": "Pnma", "share_of_atoms": 0.571, "formation_energy_eV_per_atom": -3.529, "structure_is_by_analogy": true}, {"formula": "Li2TiO3", "space_group": "C2/c", "share_of_atoms": 0.429, "formation_energy_eV_per_atom": -2.871, "structure_is_from": "the Materials Project"}], "energy_above_that_mixture_meV_per_atom": 21}, "structure": {"origin_choice": 2, "cell": {"a": 3.71, "c": 12.065}, "sites": [["Li", "2a", 0.75, 0.25, 0], ["Cm", "2c", 0.25, 0.25, 0.3844], ["Ti", "2c", 0.25, 0.25, 0.7907], ["O", "2c", 0.25, 0.25, 0.5753], ["O", "2c", 0.25, 0.25, 0.9384], ["O", "4f", 0.75, 0.25, 0.2502]], "relaxed_in": "r²SCAN", "before_relaxation": {"source": "a guess, made by putting other elements into another crystal's structure, with its cell estimated from like compounds, by learned potentials and a fit to DFT's volumes", "space_group": "P4/nmm", "origin_choice": 2, "cell": {"a": 3.713, "c": 12.152}, "sites": [["Li", "2a", 0.75, 0.25, 0], ["Cm", "2c", 0.25, 0.25, 0.3841], ["Ti", "2c", 0.25, 0.25, 0.7902], ["O", "2c", 0.25, 0.25, 0.5748], ["O", "2c", 0.25, 0.25, 0.9371], ["O", "4f", 0.75, 0.25, 0.2505]]}}, "notes_on_the_results": {"notes": ["Through its 4 O, Li shares edges with 4 Li, and corners with 4 Li (Li–O–Li 136°) and 4 Ti. Through its 9 O, Cm shares faces with 4 Cm and 4 Ti, edges with 4 Cm, and corners with 4 Cm and 1 Ti. Through its 6 O, Ti shares faces with 4 Cm, and corners with 4 Li, 1 Cm and 4 Ti (Ti–O–Ti 150°).", "The formation energy is relative to bcc Li, antiferromagnetic distorted double hcp Cm, ω-Ti (lower in r²SCAN than its usual form) and O₂ molecules.", "The relaxed crystal is itself among the listed phases, one built by analogy with a form of LiNdTiO₄."]}, "run_times": {"relaxation_and_ground_state": ["r²SCAN single point, 11 runs (spin-polarised): from 8 s (14 atoms, 32 k-points, light settings) to 99 s (56 atoms, 8 k-points, light settings) on 4 vCPUs (Intel Xeon), summing to 6.5 min.", "r²SCAN single point (28 atoms, 147 k-points, spin-polarised): 19 s on 16 vCPUs (Intel Xeon).", "r²SCAN relaxation (14 atoms, 50 k-points, spin-polarised, 8 steps): 84 s on 4 vCPUs (Intel Xeon).", "r²SCAN single point with band energies, 3 runs (28 atoms, spin-polarised): from 13 s (147 k-points, bands at 8 k-points) to 36 s (147 k-points, bands at 71 k-points) on 16 vCPUs, summing to 68 s.", "r²SCAN+SOC single point with band energies, 2 runs (28 atoms, 16 k-points): 2.9 min (bands at 11 k-points) and 14 min (with a search for the band edges over many further k-points) on 16 vCPUs (Intel Xeon).", "Together these used 5.3 vCPU-hours."]}}